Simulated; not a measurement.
{"step": "AlH2(Me-amd)* → AlH2* + Me-amd*", "abbreviations": {"Me-amd": "N,N'-dimethylacetamidinate, C4H9N2"}, "face": "CoAl(110)", "about": "Part of a network of reactions for the thermal atomic layer deposition of CoAl on itself. The slab was cut from the crystal at rev-vdW-DF2's lattice (a = 2.839 Å), and is 6.2 Å thick, with its lowest 50% of atoms held and Al and Co outermost. It's the face that NiAl and RhAl have lowest in rev-vdW-DF2, and its surface energy is 5% above that of CoAl's own lowest, (210), at the middle of the film's range of chemical potentials. In rev-vdW-DF2's tests of this slab with Cl, CO and an adatom, a finer k-mesh than the energies' moved an energy of adsorption by up to 0.02 eV (0.8%), a wider cell (where the site was the same) by 0.006 eV (0.3%), and more held layers by 0.04 eV (1.9%), where the percentages are of those energies' mean size. The clean slab has no moment in rev-vdW-DF2, but r²SCAN+rVV10 has a magnetic state that is 41 meV an atom lower, which isn't used.", "method": "Plane-wave PAW DFT in our DFT code. rev-vdW-DF2 made the structures and vibrations, from starts that learned potentials proposed, and r²SCAN+rVV10, optB88-vdW and RPBE are single points on those structures. optB88-vdW is close kin to rev-vdW-DF2, so their agreement shows little, and RPBE has no dispersion, so it binds large fragments too weakly. A star marks what is adsorbed. Each fragment is alone in its cell on a clean face, where a film that grows is crowded and rough. Energies are electronic, with no zero-point energy unless they say so. The slab is Al32Co32, with its lowest 32 atoms held, in a cell of 0.91 nm² by 25 Å, with a dipole correction. Its k-mesh is 2×2 shifted for structures and 3×3 shifted for energies, which are extrapolated from a Gaussian smearing of 0.2 eV. Each energy had a search for lower electronic states. rev-vdW-DF2's also tested for a magnet, and the other methods have spin only where it found one. Wavenumbers are with the slab held still, so by the reduced mass the stretch of a bond to one of its atoms is too low, by up to about half where that atom is much the lighter. Reactants and products are each at their lowest found, and apart, from runs that aren't among those timed here. Free molecules and solids were relaxed in rev-vdW-DF2 too, in cells and meshes of their own, and each method has one cutoff for them and the slab. Atoms count as bonded within 1.22 times the sum of their covalent radii plus 0.1 Å, and hollows of different stacking aren't told apart.", "search": "The learned potential PET-MAD began 64 scans, and refined the lowest. Another learned potential climbed from 32 copies of the lowest tops. DFT tried 4 of the lowest paths, and a lower one may exist. Moves between sites and conformers are taken to be faster than the step. One calculator jumped between all these structures, which is the likely cause of any warning on its trajectory's energy.", "known_errors": ["Against 15 barriers of small molecules on Ru, Rh, Ir and NiAl, derived from measurements (three are those of functionals that match molecular beams, one of them RPBE), the mean absolute error was 0.41 eV (46% of the mean size) in rev-vdW-DF2, 0.50 (55%) in r²SCAN+rVV10, 0.35 (39%) in optB88-vdW and 0.16 (18%) in RPBE. On average rev-vdW-DF2 put the 7 from the gas 0.56 eV (77%) too low, the 5 splittings on the surface 0.29 eV (31%) too low and the 3 recombinations 0.28 eV (22%) too high. In rev-vdW-DF2, 29 differences between them of over 0.2 eV (0.87 on average) were 58% off, and 86% had the right sign. So rev-vdW-DF2 missed our pass mark (0.2 eV and 25%, with differences under 50% off and 85% right in sign). RPBE met it. Trends between faces are barely tested. No measured case had a halogen, a precursor or a large ligand, or was on Mo or a silicide.", "In all 26 whole reactions that were checked against tabulated enthalpies (of metal halides, carbonyls and RuO₄), all four methods put the way from the gaseous precursor to the film too far uphill, by a mean 1.6 to 1.9 eV a molecule (47% to 57% of the mean size). Their spread doesn't show this error, and how it's shared among the steps is unknown.", "A random 162 steps were searched again on PET-MAD alone, about three times as hard and from another seed. In rev-vdW-DF2 its top was over 0.1 eV lower (about 14% of a typical barrier) in 24, and that much higher in 11. Only 10 of the lower ones were converged saddles that lead to the products, and those were at most 0.5 eV lower.", "As a test of the program alone, VASP made r²SCAN+rVV10 single points on the same structures for 1099 steps of smaller fragments without spin. Its barriers differed from our DFT code's by a mean 0.004 eV (0.6% of their mean size), and by at most 0.03."], "outcome": "On the lowest proposed path DFT couldn't converge this step's saddle, so the barrier is only an estimate, which may be too high or too low. The top is no stationary point: DFT relaxed it with its reacting coordinates held where PET-MAD's path was highest, and with springs on any other bond within the adsorbate that was about to part. Its distances from the slab were held too, as a first relaxation slid away from that point or was otherwise unsound. ", "reaction_energy_eV": {"rev-vdW-DF2": 0.75, "r²SCAN+rVV10": 0.78, "optB88-vdW": 0.79, "RPBE": 1.37, "range": "0.62 eV, 67% of their mean size (0.04 eV without RPBE)", "signs": "agree"}, "in_rev-vdW-DF2": {"apart": {"AlH2(Me-amd)*": "Al to 2 Al and 2 Co; H to 1 Co (×2)", "AlH2*": "Al to 2 Al and 2 Co; H to 1 Co", "Me-amd*": "N to 1 Co (×2)"}, "at_the_top": {"bonds_to_the_slab_Å": {"Al1–Co(s)": [2.33, 2.55], "Al1–Al(s)": [2.57, 3.09], "N6–Al(s)": [2.25], "N12–Al(s)": [2.08], "N12–Co(s)": [2.17], "H18–Co(s)": [1.54]}, "own_bonds_Å": {"Al1–N6": 1.97, "C2–N6": 1.48, "N6–C7": 1.39, "C7–C8": 1.5, "C7–N12": 1.36, "N12–C13": 1.46, "Al1–H17": 1.61, "Al1–H18": 1.89}, "bader_charge_e": -0.2, "bader_charges_e": {"Al1": 2.07, "C2": 0.29, "N6": -1.41, "C7": 0.83, "C8": 0.02, "N12": -1.31, "C13": 0.31}, "work_function_eV": {"clean": 5.0, "with_it": 3.92}, "d_band_centre_of_the_bonded_atoms_when_clean_eV": -0.72, "largest_move_of_a_slab_atom_Å": 0.21, "wavenumbers_cm-1": "67i 96 100 131 135 152 172 184 226 238 275 306 321 331 368 414 447 465 473 508 566 602 773 874 930 984 1014 1077 1082 1093 1105 1134 1279 1345 1358 1396 1400 1404 1416 1427 1439 1450 1459 1722 1797 2852 2897 2911 2920 2964 2968 3008 3027 3064", "structure_Å": "Al1 0.00 0.00 1.79; C2 -2.70 -0.07 2.77; H3 -2.61 0.10 3.85; H4 -2.41 -1.12 2.57; H5 -3.75 0.04 2.45; N6 -1.78 0.82 2.03; C7 -2.01 2.17 2.19; C8 -3.06 2.64 3.16; H9 -3.97 2.03 3.09; H10 -2.68 2.56 4.20; H11 -3.34 3.68 2.98; N12 -1.07 3.05 1.75; C13 -0.85 4.27 2.52; H14 -0.14 4.92 1.98; H15 -0.40 4.01 3.49; H16 -1.76 4.87 2.70; H17 0.52 -0.27 3.29; H18 -0.72 -1.71 1.43; Al(s) 1.90 -1.60 -0.05; Al(s) -1.47 0.68 -0.20; Co(s) -0.58 -1.61 -0.10; Co(s) 1.02 0.68 -0.19; Al(s) 0.24 2.93 0.14; Co(s) -2.29 3.10 -0.05"}}, "notes": ["No barrier was sought between the gas and its adsorbed state."], "run_times": ["a search for a fragment's poses with the learned potential PET-MAD (82 atoms): 644 s on 16 vCPUs (AMD EPYC).", "a search for a step's saddles with the learned potential PET-MAD (82 atoms): 3,374 s on 16 vCPUs (AMD EPYC).", "rev-vdW-DF2 search for a saddle and its ends in our DFT code, with the learned potential PET-MAD choosing the steps (82 atoms): 2,049 s on 16 vCPUs (AMD EPYC).", "rev-vdW-DF2 relaxation of a slab in our DFT code (64 atoms): 17 s on 16 vCPUs (AMD EPYC).", "rev-vdW-DF2 single point on a slab in our DFT code, with a search for lower electronic states, 3 runs (64 to 82 atoms): 11 to 519 s each on 16 vCPUs (AMD EPYC, Intel Xeon).", "r²SCAN+rVV10 single point on a slab in our DFT code, with a search for lower electronic states, 2 runs (64 to 82 atoms): 66 to 163 s each on 16 vCPUs (AMD EPYC, Intel Xeon).", "optB88-vdW single point on a slab in our DFT code, with a search for lower electronic states, 2 runs (64 to 82 atoms): 23 to 55 s each on 16 vCPUs (AMD EPYC, Intel Xeon).", "RPBE single point on a slab in our DFT code, with a search for lower electronic states, 2 runs (64 to 82 atoms): 18 to 59 s each on 16 vCPUs (AMD EPYC, Intel Xeon).", "searches for saddles and their ends with a learned potential, and not DFT (82 atoms): 27 s on one shared H100.", "rev-vdW-DF2 relaxation of a held top in our DFT code, with the learned potential PET-MAD choosing the steps (82 atoms): 91 s on 16 vCPUs (AMD EPYC).", "rev-vdW-DF2 force constants of an adsorbate by finite differences in our DFT code, 3 runs (82 atoms): 419 to 1,442 s each on 16 vCPUs (Intel Xeon)."]}